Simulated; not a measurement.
{"formula": "WMoO4", "space_group": "Cmmm", "property": "effective masses", "method": {"name": "r²SCAN+U without spin–orbit coupling or phonons, as the bare bands' conductivity masses, averaged over each edge's carriers at 300 K", "program": "The DFT code and BoltzTraP2 26.3.1", "known_error": "We have no test on magnets, whose masses depend strongly on the functional and the U."}, "notes": ["A carrier's mass is the harmonic mean over directions.", "The distance to the next band is the least at one k-point, among the states within 0.1 eV of the edge.", "A density-of-states mass is that of one band with both spins which would hold as many carriers.", "Spin–orbit coupling on its heavy atoms can change the masses markedly.", "The moments are held in their order, which a real crystal may have lost at 300 K. Another order, even of nearly the same energy, can halve or double a heavy mass.", "These masses can depend strongly on the U, and with the same U two codes differed by a quarter in one of our tests. Real carriers in such a crystal may hop as small polarons, which are left out.", "Coordinates of k are in the reciprocal axes of the conventional cell.", "The remaining notes are on the crystal's structure and ground state.", "The gap in r²SCAN+U may be too narrow, but a U on Mo or W can also open a gap in a crystal that is really a metal.", "The magnetic orders were compared without spin–orbit coupling, which is strong on W, and can change which is lowest.", "r²SCAN+U can choose the wrong magnetic order, or give one to a crystal that really has none."], "caution": "Some of these results are doubtful; see the notes after them.", "values": {"electron_mass_mₑ": 0.61, "electron_masses_by_direction_mₑ": {"along a": 0.34, "along c": 0.5, "along b": 30}, "electron_density_of_states_mass_mₑ": 0.99, "effective_density_of_conduction_states_at_300_K_per_cm3": 2.5e+19, "conduction_bottom_at": "Γ", "distance_to_the_next_conduction_band_of_its_spin_eV": 1.72, "distance_to_the_conduction_bottom_of_the_other_spin_eV": 1.02, "hole_mass_mₑ": 1.6, "hole_masses_by_direction_mₑ": {"along c": 1.2, "along b": 1.3, "along a": 4.2}, "hole_density_of_states_mass_mₑ": 1.6, "effective_density_of_valence_states_at_300_K_per_cm3": 5.2e+19, "valence_top_at": "zone-boundary point k = (0, 1, 0)", "distance_to_the_next_valence_band_of_its_spin_eV": 1.54, "distance_to_the_valence_top_of_the_other_spin_eV": 2.27}, "structure": {"cell": {"a": 6.56, "b": 6.687, "c": 3.222}, "sites": [["W", "2a", 0, 0, 0], ["Mo", "2c", 0.5, 0, 0.5], ["O", "4g", 0.2915, 0, 0], ["O", "4j", 0, 0.1844, 0.5]], "relaxed_in": "r²SCAN+U (U = 3 eV on W and 2.7 eV on Mo)", "starting_structure": "a calculated one from the Alexandria database"}, "ground_state": {"method": "r²SCAN+U", "program": "dft", "energy_above_hull_meV_per_atom": 0, "magnetic_order": "ferromagnetic"}, "notes_on_the_results": {"notes": ["HSE06 puts the valence top near k = (0.86, 0, 0), so the holes' masses may differ from these.", "The real crystal may be a metal, without these band edges.", "The remaining notes are on the crystal's structure and ground state.", "A U works against bonds between atoms of Mo or W, and favours moments in their place: in our tests with r²SCAN, it removed the pairs of MoO₂'s measured structure, and took the real La₂Mo₂O₇ from 9 to 67 meV per atom above the hull. Here such atoms have moments and lie near enough to bond, so those moments, the structure and any gap may be false, and the crystal may seem more stable than it is."]}, "run_times": {"this_property": ["r²SCAN+U single point with band energies, 2 runs (6 atoms, 512 k-points, spin-polarised): 13 s (bands at 138 k-points) and 30 s (bands at 1 k-point) on 4 vCPUs.", "r²SCAN+U single point with band energies, 4 runs (6 atoms, 512 k-points, spin-polarised): from 6 s (bands at 289 k-points) to 13 s (bands at 320 k-points) on 16 vCPUs, summing to 31 s.", "BoltzTraP2, band interpolation and Boltzmann transport (6 atoms, 2 bands, 645 irreducible k-points): 18 s on 4 vCPUs (AMD EPYC).", "Together these used 12 vCPU-minutes."]}}